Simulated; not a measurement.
{"formula": "PtSeO3", "space_group": "P2_1/m", "property": "band gap", "method": {"name": "HSE06, without phonons or spin–orbit coupling, but for the values that name the coupling", "program": "dft", "known_error": "We have no test on such crystals, and in our tests on nine compounds of Pd, Pt or Ir without moments, none an oxide, fluoride or chloride, HSE06 missed the measured gap by 0.3 eV on average, either way."}, "notes": ["If this gap lies between the filled and the empty d levels of Pt, excitations within that shell can absorb light far below it.", "HSE06's band edges were sought on its k-mesh, at points where the ground state's bands lie at or near their edges, and where its own levels pointed to a narrower gap. So a place that symmetry doesn't fix is usually taken from those bands, and is only rough.", "The change that spin–orbit coupling makes to the gap is from HSE06 made self-consistent with it.", "Coordinates of k are in the reciprocal axes of the conventional cell."], "values": {"band_gap_eV": 3.3, "gap_type": "indirect", "valence_top_at": "zone-boundary point k = (0, 0, 0.5)", "conduction_bottom_at": "near k = (0.05, 0.26, −0.12)", "least_direct_gap_eV": 3.49, "least_direct_gap_at": "zone-boundary point k = (0, 0, 0.5)", "band_gap_with_spin_orbit_eV": 3.17, "least_direct_gap_with_spin_orbit_eV": 3.32}, "structure": {"cell": {"a": 4.091, "b": 6.773, "c": 5.256, "beta": 88.07}, "sites": [["Pt", "2a", 0, 0, 0], ["Se", "2e", 0.4951, 0.25, 0.6421], ["O", "2e", 0.2632, 0.25, 0.9481], ["O", "4f", 0.2672, 0.551, 0.3053]], "relaxed_in": "r²SCAN+rVV10", "starting_structure": "a calculated one from the Alexandria database"}, "ground_state": {"method": "r²SCAN+rVV10", "program": "dft", "energy_above_hull_meV_per_atom": 79, "band_gap_eV": 2.0, "band_gap_with_spin_orbit_eV": 1.9, "magnetic_order": "none"}, "run_times": {"this_property": ["HSE06 single point with band energies, 2 runs (10 atoms): 10 s (36 k-points, bands at 2 k-points) and 26 s (72 k-points, bands at 6 k-points) on 16 vCPUs (AMD EPYC).", "HSE06+SOC single point with band energies (10 atoms, 36 k-points, bands at 2 k-points): 75 s on 16 vCPUs (AMD EPYC).", "Together these used 30 vCPU-minutes."]}}